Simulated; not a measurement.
{"formula": "Mg2GeSe4", "space_group": "Pnma", "property": "point defect", "of": {"defect": "Ge vacancy"}, "method": {"name": "r²SCAN supercell at one k-point, searched from several starting structures in PBEsol, corrected for its size, and set against HSE06's band edges", "program": "VASP 6.6.1, with our DFT code for the band edges and the permittivity, and pydefect 0.10.1 for the correction", "known_error": "This sort of defect wasn't checked systematically, but donors' levels deeper than 0.1 eV were 0.4 eV from measured ones on average, and anion vacancies' 0.6 eV, and localised holes were up to 0.8 eV too deep; formation energies were 0.5 eV off for Schottky and Frenkel pairs, nearly all in halides, and a like calculation of neutral oxygen vacancies was 0.8 eV off."}, "notes": ["Charges from +2 to −4 were calculated, in a supercell of 56 atoms whose images lie 10.1 Å apart. There, at one mean-value k-point, away from Γ, VASP relaxed 52 defect structures with PBEsol, and then, with r²SCAN, the best at each charge that the defect held. A relaxation stops, often at its first step in the second functional, once it is predicted to gain under 4 meV more in the first or 8 meV in the second, and that gain is counted. One that runs out of steps may have up to 50 meV left. The size correction (after Kumagai and Oba) uses a static permittivity of 9.8 to 11.5 by axis.", "At a charge of −2 or above, the vacancy's holes can bond the anions around it in many ways. So further starting structures brought those anions together, or moved one towards the empty site. The most promising new structures, if any, were also relaxed in r²SCAN, and count where it finds them clearly lower. A still lower one isn't ruled out.", "The remaining notes are on the crystal's structure and ground state.", "The gap in r²SCAN is typically 20 to 30% too narrow, by our tests."], "caution": "Some of these results are doubtful; see the notes after them.", "values": {"host_band_gap_eV": 2.43, "stable_charges": [2, 1, 0, -3, -4], "further_charges_may_be_stable": true, "transition_levels": [{"charges": "+2/+1", "above_valence_band_eV": 0.9, "below_conduction_band_eV": 1.52}, {"charges": "+1/0", "above_valence_band_eV": 1.28, "below_conduction_band_eV": 1.15}, {"charges": "0/-3", "above_valence_band_eV": null, "below_conduction_band_eV": null}, {"charges": "-3/-4", "above_valence_band_eV": null, "below_conduction_band_eV": null}], "formation_energy_with_fermi_level_at_valence_band_top_eV": {"+2": 0.01, "+1": 0.92, "0": 2.2, "-1": 4.43, "-2": 6.12, "-3": null, "-4": null}, "formation_energy_with_fermi_level_in_mid_gap_eV": 2.13, "growth_for_these_energies": {"favours_the_defect": "most", "chemical_potentials_from_elements_at_0_K_eV": {"Ge": -0.99}, "in_equilibrium_with": ["solid MgSe₂ from the Materials Project"]}, "opposite_growth": {"chemical_potentials_from_elements_at_0_K_eV": {"Ge": 0.0}, "in_equilibrium_with": ["elemental Ge"], "adds_to_formation_energy_eV": 0.99}, "unpaired_electrons": {"+2": 0, "+1": 1, "0": 0, "-3": null, "-4": null}, "capture_of_a_carrier": {"charge_before": 0, "captures": "hole", "zero_phonon_line_eV": 1.28, "relaxation_energy_eV": null, "mean_phonon_energy_meV": null, "huang_rhys_factor": null, "classical_barrier_to_nonradiative_capture_eV": null, "emission_peak_if_radiative_eV": null, "emission_width_at_300_K_eV": null}}, "structure": {"cell": {"a": 13.503, "b": 7.856, "c": 6.341}, "sites": [["Mg", "4a", 0, 0, 0], ["Mg", "4c", 0.2312, 0.25, 0.4968], ["Ge", "4c", 0.4116, 0.25, 0.9108], ["Se", "4c", 0.0709, 0.25, 0.748], ["Se", "4c", 0.4073, 0.25, 0.2787], ["Se", "8d", 0.168, 0.5157, 0.2458]], "relaxed_in": "r²SCAN", "starting_structure": "a calculated one from the Materials Project"}, "ground_state": {"method": "r²SCAN", "program": "our DFT code", "energy_above_hull_meV_per_atom": 0, "magnetic_order": "none"}, "notes_on_the_results": {"notes": ["Aligned by the mean electrostatic potential, HSE06's valence-band top lies 0.34 eV below r²SCAN's, and its conduction-band bottom 0.22 eV above r²SCAN's, whose gap is 1.87 eV with the supercell's settings. Unless it is said below, a deep level stays put while those edges move, so its depth changes by that edge's shift.", "The level (0/−3) isn't settled, since if the localised hole comes out too deep, it comes out too near the valence band. At the level (−3/−4) the hole is localised on a single Se (one with 3 Mg neighbours). Its energy is taken from the orbital that it empties, in the distorted cell with that orbital filled, since r²SCAN would spread it out, and moves with the valence-band top from r²SCAN to HSE06.", "At a charge of −4, its 4 nearest Se (at first 2.33 to 2.38 Å away) move by up to 0.3 Å outwards and 0.1 Å inwards. At a charge of 0, one Se atom nearby moves 2.2 Å, into the empty site, and then has 2 Se at 2.38 Å. At a charge of +1, with one unpaired electron and 90% of the atoms' spin on two Se, one Se atom nearby moves 2.1 Å, into the empty site, and then has 2 Se at 2.37 Å. At a charge of +2, one Se atom nearby moves 2.3 Å, into the empty site, and then has 3 Se at 2.39 Å. At a charge of −3 the defect has the localised hole. 66% of its orbital is on one Se, with 10% on another Se nearby. The first Se's 3 bonds to Mg, of 2.52 to 2.58 Å, lengthen by between 0.09 and 0.13 Å. The Se moves 0.21 Å out of the plane of those three.", "At a charge of 0 the defect can capture a hole from the valence-band top, which frees 1.28 eV. The energy that the atoms then give to phonons is uncertain, since before they move the captured carrier may lie partly in a band, so it isn't given, and nor is what follows from it. Any error in HSE06's gap passes into these energies.", "With the Fermi level at the conduction-band bottom, Mg on Ge's site and a distant vacancy of Mg together cost 2.7 eV less, so there this vacancy may turn into such a pair.", "These numbers aren't settled, and are only for information. Counted from the valence-band top, the runs put the level (0/−3) at 1.92 eV.", "The size correction reaches 3.0 eV, so the energy at a charge of −4 is less sure. The level (−3/−4) lies so near the conduction-band bottom that the charge −4 may not be stable. At a charge of +2 it has in effect become Se on Ge's site beside a vacancy of Se. No barrier to that change was calculated, so a plain vacancy may persist, with other levels. Only the nearest neighbours are listed, so longer bonds may be left out. HSE06 often makes so wide a gap too narrow, by a few tenths of an eV or, in the widest, by over 2 eV, so levels may lie further from one edge or both than is given, and one just inside the true gap may be missed. The edges' error also passes into the formation energies of charged states, and of those with a shallow or localised carrier.", "Separate calculations, on this crystal or similar ones, suggest that, at a charge of −3 or −4, the vacancy may have a lower structure than this search found, in which an atom of another element has left its own site for the empty one. So the values that this is estimated to change most aren't given, and others may be off by some tenths of an eV. The other values and notes are for the structures that were found, which may persist behind a barrier that wasn't calculated.", "The remaining notes are on the crystal's structure and ground state.", "Learned potentials relaxed some other structures of this formula and put them higher, and DFT didn't calculate them, so one may still be lower."]}, "run_times": {"this_property": ["Our DFT code, r²SCAN single point (28 atoms, 18 k-points): 24 s on 4 vCPUs (AMD EPYC).", "Our DFT code, HSE06 single point with band energies (28 atoms, 18 k-points, bands at 1 k-point): 2.7 min on 32 vCPUs (AMD EPYC).", "Our DFT code, r²SCAN single point with band energies (28 atoms, 32 k-points, bands at 4 k-points): 13 s on 16 vCPUs (AMD EPYC).", "Our DFT code, r²SCAN DFPT Γ-point phonons, permittivity and Born charges with their ground state (28 atoms, 24 k-points, further k-points of its own for the field's response): 5.5 min on 16 vCPUs (AMD EPYC).", "pydefect, finite-size charge corrections, 57 runs: 1 to 6 s each on 4 vCPUs, summing to 2.2 min.", "Its runs, timed or not, include those on the perfect crystal, and any on an element, but not those behind its hull of competing phases."]}}